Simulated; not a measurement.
{"formula": "ZnS", "space_group": "P6_3mc", "property": "Seebeck coefficient against doping and temperature", "of": {"carriers": "electrons"}, "method": {"name": "Boltzmann equation at a constant relaxation time, on r²SCAN's bands with spin–orbit coupling", "program": "The DFT code and BoltzTraP2 26.3.1", "known_error": "In our only tests with gaps over 1 eV in r²SCAN, on three oxides and TiCoSb, whose gaps reach 2.2 eV, it fell short of all 14 measured coefficients, typically by a third. Our checks add no k-points between the lines that a note describes, so a value can occasionally be off by several times what they show, above all where many bands cross near an edge, as in a supercell."}, "notes": ["Each mass is that of one parabolic band with as many electrons and the same conductivity or Seebeck coefficient.", "The values without an axis are for grains of all orientations side by side.", "While one sign of carrier conducts, the coefficient depends on how the relaxation time changes with energy, and not on its length. The second set of values has scattering in proportion to the density of states, which in doped crystals missed measurements by more, nearly always falling short, and sometimes had the wrong sign.", "The highest power factor is sought among the dopings of 10¹⁷ to 10²¹ per cm³ that give the coefficient the carriers' own sign, and leave the Fermi level within 0.5 eV of the gap.", "Doping only moves the Fermi level in the static crystal's bands, which is crude at 10²¹ per cm³. Phonon drag and polarons are left out, and whether the crystal can be so doped or so heated isn't calculated.", "The remaining notes are on the crystal's structure and ground state.", "The gap in r²SCAN is typically 20 to 30% too narrow, by our tests."], "structure": {"cell": {"a": 3.81, "c": 24.913}, "sites": [["Zn", "2a", 0, 0, 0], ["Zn", "2b", "1/3", "2/3", 0.1249], ["Zn", "2b", "1/3", "2/3", 0.3751], ["Zn", "2b", "1/3", "2/3", 0.75], ["S", "2a", 0, 0, 0.0937], ["S", "2b", "1/3", "2/3", 0.2186], ["S", "2b", "1/3", "2/3", 0.4688], ["S", "2b", "1/3", "2/3", 0.8438]], "relaxed_in": "r²SCAN", "starting_structure": "a measured one from the Crystallography Open Database"}, "values": {"net_doping_per_cm3": [1e+18, 1e+19, 1e+20, 1e+21], "seebeck_coefficient_microvolt_per_K": {"300 K": [-287, -116, -31, null], "600 K": [-378, -190, -60, null], "900 K": [-432, -240, -87, null]}, "seebeck_coefficient_with_scattering_by_density_of_states_microvolt_per_K": {"300 K": [-241, -80, -14, null], "600 K": [-326, -143, -27, null], "900 K": [-377, -187, -43, null]}, "seebeck_coefficient_by_axis_microvolt_per_K": {"a": {"300 K": [-287, -116, -31, null], "600 K": [-378, -190, -61, null], "900 K": [-432, -241, -89, null]}, "c": {"300 K": [-288, -117, null, null], "600 K": [-377, -190, null, null], "900 K": [null, null, null, null]}}, "conductivity_over_relaxation_time_1e18_per_ohm_m_s": {"300 K": [0.14, 1.3, 11, null], "600 K": [0.13, 1.3, 10, null], "900 K": [0.12, 1.2, 10, null]}, "conductivity_over_relaxation_time_by_axis_1e18_per_ohm_m_s": {"a": {"300 K": [0.14, 1.3, 11, null], "600 K": [0.13, 1.2, 10, null], "900 K": [0.12, 1.2, 10, null]}, "c": {"300 K": [0.14, 1.3, null, null], "600 K": [0.13, 1.3, null, null], "900 K": [null, null, null, null]}}, "fermi_level_above_the_conduction_band_bottom_eV": {"300 K": [-0.02, 0.07, 0.34, null], "600 K": [-0.1, 0.05, 0.34, null], "900 K": [-0.2, 0.0, 0.32, null]}, "conductivity_mass_in_electron_masses": {"300 K": [0.21, 0.21, 0.26, null], "600 K": [0.22, 0.22, 0.27, null], "900 K": [0.23, 0.24, 0.28, null]}, "seebeck_mass_in_electron_masses": {"300 K": [0.2, 0.2, 0.22, null], "600 K": [0.2, 0.2, 0.22, null], "900 K": [0.21, 0.21, 0.22, null]}, "highest_power_factor_over_relaxation_time_1e10_W_per_m_K2_s": {"300 K": null, "600 K": 4.9, "900 K": 8.7}, "doping_at_that_power_factor_per_cm3": {"300 K": null, "600 K": 2e+19, "900 K": 4e+19}, "seebeck_coefficient_at_that_power_factor_microvolt_per_K": {"300 K": null, "600 K": -136, "900 K": -139}, "gap_of_these_bands_eV": 2.7}, "ground_state": {"method": "r²SCAN", "program": "dft", "energy_above_hull_meV_per_atom": 0, "magnetic_order": "none"}, "notes_on_the_results": {"notes": ["The bands have a gap of 2.70 eV, against a gap of 2.72 eV without spin–orbit coupling.", "The sums count the calculated bands' states within 1.2 eV of the band edges, with BoltzTraP2's limit on the Fermi function's argument (fd._FD_XMAX) set to 60. For the second set, our script finds the mean squared velocity at each energy in bins of 0.005 meV, on up to eight randomly shifted k-meshes.", "BoltzTraP2 interpolated the bands from 122 k-points that symmetry leaves distinct, and misses further points near the edges by about 3 meV. The crystal's lattice planes lie up to 24.9 Å apart, so each k-point near a band edge was put on a line of 16 across the zone, at right angles to those planes. As a check, the sums were repeated with lines of half as many, and with a Fourier series that is smoother from one line to the next, each time with other random shifts. That changes the given tables of Seebeck coefficients and conductivities by 5% or less, with a coefficient's size taken as at least 86 μV/K and at most 500. Any that it changes by over 5%, or doesn't give, is null, as is an axis's coefficient wherever its conductivity is. So is any mass or power factor that rests on one, or itself changes by over 10%, or whose best doping isn't settled.", "A Seebeck coefficient is also null where the Fermi level would lie over 0.5 eV beyond the gap, which wasn't calculated."]}, "run_times": {"this_property": ["r²SCAN+SOC single point with band energies, 4 runs (16 atoms, 36 k-points): from 22 s (bands at 14 k-points) to 75 s (bands at 82 k-points) on 16 vCPUs, summing to 2.6 min.", "BoltzTraP2, band interpolation and Boltzmann transport, 3 runs (16 atoms, 50 bands): from 38 s (74 irreducible k-points) to 1.9 min (122 irreducible k-points) on 4 vCPUs (AMD EPYC), summing to 4.2 min.", "Together these used 58 vCPU-minutes."]}}